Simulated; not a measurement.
{"formula": "CoNi2Ir8", "space_group": "C2/m", "property": "plasma frequency and Fermi velocity", "method": {"name": "r²SCAN", "program": "The DFT code and BoltzTraP2 26.3.1", "known_error": "In our tests on 28 metals, its plasma frequencies missed the measured ones by 13% in the median and were mostly too high, most of all in the magnets Fe and FeSn, at 1.7 and 2.6 times the measured."}, "notes": ["BoltzTraP2 interpolated the bands from 11560 irreducible k-points. The sums over the Fermi surface are at 300 K, without spin–orbit coupling. The plasma frequency is Drude's, unscreened. All electrons are taken to have one mean free path λ, which isn't calculated. Correlations that make electrons heavier are left out.", "These are the figures of the magnetic order that is given, and can change much with that order.", "The remaining notes are on the crystal's structure and ground state.", "r²SCAN puts the magnetic metals Cr, Fe and Co too low in energy beside many of their compounds, so one that has been made can seem unstable, most of all where that element is among its competing phases.", "r²SCAN can give a metal moments that are too large, or that the real one lacks, and can choose the wrong order."], "values": {"plasma_frequency_eV": 2.98, "rms_fermi_velocity_1e5_m_per_s": 2.21, "resistivity_times_mean_free_path_1e-16_ohm_m2": 13.6, "lowest_plasma_frequency_eV": 2.56, "highest_plasma_frequency_eV": 3.27, "resistivity_times_mean_free_path_along_best_axis_1e-16_ohm_m2": 11.2, "resistivity_times_mean_free_path_along_worst_axis_1e-16_ohm_m2": 17.3}, "structure": {"cell": {"a": 13.54, "b": 3.778, "c": 5.971, "beta": 105.71}, "sites": [["Co", "2a", 0, 0, 0], ["Ni", "4i", 0.2715, 0, 0.3628], ["Ir", "4i", 0.093, 0, 0.4564], ["Ir", "4i", 0.181, 0, 0.9068], ["Ir", "4i", 0.3614, 0, 0.8145], ["Ir", "4i", 0.4553, 0, 0.268]], "relaxed_in": "r²SCAN", "starting_structure": "a calculated one from the Alexandria database"}, "ground_state": {"method": "r²SCAN", "program": "dft", "energy_above_hull_meV_per_atom": 27, "magnetic_order": "antiferromagnetic"}, "notes_on_the_results": {"notes": ["The plasma frequency is 3.27 eV along b, 3.06 at 23° from [101] and 2.56 at 20° from [10−1], with a root mean square of 2.98. On their own k-mesh, these sums have 0.93 states per eV and atom at the Fermi level.", "The resistivity times λ is 11.2 × 10⁻¹⁶ Ω m² along b, 13.4 at 21° from [101] and 17.3 at 23° from [10−1], with a harmonic mean of 13.6."]}, "run_times": {"this_property": ["r²SCAN single point with band energies, 80 runs (22 atoms, 294 k-points, spin-polarised): from 65 s (bands at 77 k-points) to 4.8 min (bands at 262 k-points) on 16 vCPUs, summing to 2.7 h.", "BoltzTraP2, band interpolation and Boltzmann transport, 4 runs (22 atoms): from 8 s (34 bands, 77 irreducible k-points) to 23 s (36 bands, 1,460 irreducible k-points) on 4 vCPUs (AMD EPYC), summing to 49 s.", "BoltzTraP2, band interpolation and Boltzmann transport, 2 runs (22 atoms, 36 bands): 68 s (4,114 irreducible k-points) and 7.7 min (11,560 irreducible k-points) on 32 vCPUs (AMD EPYC).", "Together these used 47 vCPU-hours."]}}